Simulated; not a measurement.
{"formula": "MnNi12Sb3", "space_group": "P4/mmm", "property": "relaxed structure and formation energy", "method": {"name": "r²SCAN", "program": "dft", "known_error": "On magnetic metals in our tests, it missed measured formation enthalpies by 0.08 eV per atom and volumes by 2% on average. Its competing phases and elements may have used any of our builds. Put on one zero, their energies agreed within 0.13 meV per atom in nine of ten, but about one magnetic run in fifty ended in another state."}, "notes": ["A learned potential took the relaxation's first steps, and DFT finished it. No distortion of lower symmetry was looked for, except any that an order of spins or orbitals brings, so the crystal may be unstable against one.", "The values with spin–orbit coupling rest on a further run, with no atom moved and the spins started along c. All the others leave it out.", "The hull is built from a list of measured and predicted phases of these elements, in the same method. Most of those were relaxed by a learned potential and then loosely by DFT, which in a few left the potential's cell as it was.", "In our tests the cohesive energies of 22 transition metals missed by 0.4 eV per atom on average, and a compound carries its elements' errors in proportion.", "The states at the Fermi level are averaged over about 0.1 eV.", "A label such as Ni1 counts that element's sites, in the structure's order.", "Our list of phases has no other structure of this formula, so none was compared.", "r²SCAN can give a metal moments that are too large, or that the real one lacks, and can choose the wrong order."], "caution": "Some of these results are doubtful; see the notes after them.", "structure": {"cell": {"a": 3.672, "c": 14.53}, "sites": [["Mn", "1a", 0, 0, 0], ["Ni", "1c", 0.5, 0.5, 0], ["Ni", "1d", 0.5, 0.5, 0.5], ["Ni", "2h", 0.5, 0.5, 0.2484], ["Ni", "4i", 0, 0.5, 0.1176], ["Ni", "4i", 0, 0.5, 0.3731], ["Sb", "1b", 0, 0, 0.5], ["Sb", "2g", 0, 0, 0.2432]], "relaxed_in": "r²SCAN", "before_relaxation": {"source": "a calculated one from the Alexandria database", "space_group": "P4/mmm", "cell": {"a": 3.71, "c": 14.639}, "sites": [["Mn", "1a", 0, 0, 0], ["Ni", "1c", 0.5, 0.5, 0], ["Ni", "1d", 0.5, 0.5, 0.5], ["Ni", "2h", 0.5, 0.5, 0.2478], ["Ni", "4i", 0, 0.5, 0.1166], ["Ni", "4i", 0, 0.5, 0.3725], ["Sb", "1b", 0, 0, 0.5], ["Sb", "2g", 0, 0, 0.2413]]}}, "values": {"formation_energy_eV_per_atom": -0.118, "energy_above_hull_meV_per_atom": 28, "cohesive_energy_eV_per_atom": 4.29, "band_gap_eV": 0.0, "states_at_fermi_level_per_eV_per_atom": 0.6, "unenhanced_sommerfeld_coefficient_mJ_per_K2_per_mol_of_atoms": 1.42, "density_g_per_cm3": 9.53, "volume_Å3_per_atom": 12.25, "magnetic_order": "ferromagnetic", "kind_of_order_is_decided_in_this_method": false, "net_moment_μB_per_formula_unit": 6.49, "formation_energy_with_spin_orbit_eV_per_atom": -0.115, "band_gap_with_spin_orbit_eV": 0.0, "states_at_fermi_level_with_spin_orbit_per_eV_per_atom": 0.62, "dimensions_of_bonding": 3, "is_polar": false, "nearest_neighbours_Å": {"Mn–Ni": 2.51, "Ni–Ni": 2.51, "Ni–Sb": 2.59}, "neighbours": {"Mn": "12 Ni (8 at 2.51 and 4 at 2.60 Å) [cuboctahedron]", "Ni1": "8 Ni at 2.51 Å and 4 Mn at 2.60 Å [cuboctahedron]", "Ni2, Ni3 and Ni5": "4 Sb at 2.60 to 2.63 Å and 8 Ni at 2.58 to 2.64 Å [cuboctahedron]", "Ni4": "2 Mn at 2.51 Å, 8 Ni (2 at 2.51, 4 at 2.60 and 2 at 2.64 Å) and 2 Sb at 2.59 Å [cuboctahedron]", "Sb1 and Sb2": "12 Ni at 2.59 to 2.63 Å [cuboctahedron]"}, "shortest_distances_of_other_pairs_Å": {"Mn–Sb": 3.53, "Mn–Mn": 3.67, "Sb–Sb": 3.67}, "lowest_mixture_of_other_formulas": [{"formula": "NiSb", "space_group": "P6_3/mmc", "share_of_atoms": 0.375, "formation_energy_eV_per_atom": -0.255, "structure_is_from": "the Materials Project"}, {"formula": "Ni", "share_of_atoms": 0.375}, {"formula": "MnNi3", "space_group": "Pm-3m", "share_of_atoms": 0.25, "formation_energy_eV_per_atom": -0.203, "structure_is_from": "the Materials Project"}], "energy_above_that_mixture_meV_per_atom": 28}, "notes_on_the_results": {"notes": ["The formation energy is relative to antiferromagnetic δ-Mn (lower in r²SCAN than its usual form), ferromagnetic fcc Ni and rhombohedral Sb.", "The relaxed crystal is itself among the listed phases, one from Alexandria.", "The magnetic order is undecided, since the lowest states are too close to rank with confidence."]}, "run_times": {"relaxation_and_ground_state": ["The learned potential PET-OMat, first guess at the structure, which DFT may not use (16 atoms): 11 s on 4 vCPUs (Intel Xeon).", "r²SCAN single point, 10 runs (spin-polarised): from 15 s (16 atoms, 50 k-points) to 6.6 min (64 atoms, 64 k-points, light settings) on 4 vCPUs, summing to 20 min.", "r²SCAN single point, 4 runs (32 atoms, spin-polarised): from 23 s (100 k-points, light settings) to 83 s (648 k-points) on 16 vCPUs (AMD EPYC), summing to 2.8 min.", "r²SCAN relaxation (16 atoms, 196 k-points, spin-polarised, 5 steps): 37 s on 4 vCPUs (Intel Xeon 6975P-C).", "r²SCAN single point with band energies (16 atoms, 1,296 k-points, bands at 130 k-points, spin-polarised): 62 s on 16 vCPUs (Intel Xeon).", "r²SCAN single point with density of states (16 atoms, 98 k-points, 784-point k-mesh for the density of states, spin-polarised): 27 s on 16 vCPUs (AMD EPYC).", "r²SCAN+SOC single point with density of states (16 atoms, 98 k-points, 784-point k-mesh for the density of states): 6 s on one H100 GPU.", "Together these used 2.5 vCPU-hours and 6 s of an H100."]}}